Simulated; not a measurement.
{"fragment": "SiHCl3", "formula": "SiHCl3", "covered_by": "CH2CHCH2*, 3 in the cell, or 2.9 a nm²", "face": "δ-Ni₂Si(100)", "about": "Part of a network of reactions for the thermal atomic layer deposition of Ni2Si on itself. The slab was cut from the crystal at rev-vdW-DF2's lattice (a = 5.016, b = 3.715, c = 7.040 Å), and is 6.9 Å thick, with its lowest 44% of atoms held and Ni outermost. In rev-vdW-DF2 it had the lowest surface energy, by only 1 to 3%, of 57 endings of 9 low-index faces that aren't polar, each in its smallest cell, at chemical potentials midway between those of the film's equilibria with its two neighbouring solids. In rev-vdW-DF2's tests of this slab with Cl, CO and an adatom, a finer k-mesh than the energies' moved an energy of adsorption by up to 0.007 eV (0.5%), a wider cell (where the site was the same) by 0.009 eV (0.7%), and more held layers by 0.07 eV (5.0%), where the percentages are of those energies' mean size. The film is taken to be this form of the crystal, though it may grow in another, or be amorphous.", "method": "Plane-wave PAW DFT in our DFT code. rev-vdW-DF2 made the structures and vibrations, from starts that learned potentials proposed, and r²SCAN+rVV10, optB88-vdW and RPBE are single points on those structures. optB88-vdW is close kin to rev-vdW-DF2, so their agreement shows little. RPBE has no dispersion, so it binds large fragments too weakly, to the slab and to each other. A star marks what is adsorbed. Energies are electronic, with no zero-point energy unless they say so. PET-MAD ran with D3 dispersion. The slab is Ni48Si24, with its lowest 32 atoms held, in a cell of 1.05 nm² by 25 Å, with a dipole correction. Its k-mesh is 2×2 shifted for structures and 3×3 for energies, which are extrapolated from a Gaussian smearing of 0.2 eV. Each energy had a search for lower electronic states. rev-vdW-DF2's also tested for a magnet, and the other methods have spin only where it found one. In a bond or a structure the slab's atoms are marked (s) and the layer's (l), and z is from the slab's highest atom under the layer alone. Atoms count as bonded within 1.22 times the sum of their covalent radii plus 0.1 Å, and hollows of different stacking aren't told apart. Wavenumbers are with the slab held still, so by the reduced mass the stretch of a bond to one of its atoms is too low, by up to about half where that atom is much the lighter. The layer is held still too, so the stretch of a heavy atom's bond to one of its light atoms can be several times too low. The layer's copies are spectators, and whatever the equation names is added to them. Every structure has that same count, which stay whole on the slab but are arranged anew, and its energy is taken against the layer alone, as its own search arranged it, which needn't be the lowest way. What is added can squeeze the spectators into the rest of a small cell, which can cost more than on a wide face at this coverage. Only a metal atom that is added, bare or in a complex, may bond to spectators, and not if one of its ligands is their like. Any other bond to one counts as another species, and so as another step. Whether such a layer would form, or last at a process's temperature, isn't tested here.", "the_layer_alone_in_rev-vdW-DF2": {"copies_by_their_bonds": {"C to 1 Ni (×3)": 3}}, "known_errors": ["Against 9 binding energies of H, O and small molecules on Ru, Rh and Ir, derived from measurements, the mean absolute error was 0.33 eV (29% of the mean size) in rev-vdW-DF2, 0.49 (43%) in r²SCAN+rVV10, 0.33 (29%) in optB88-vdW and 0.29 (25%) in RPBE. In rev-vdW-DF2, all of them were too strong. RPBE's error is mostly that of NH₃ and two alkanes, which it binds too weakly or not at all. In rev-vdW-DF2, 7 differences between them of over 0.2 eV (0.61 on average) were 25% off, and 100% had the right sign. So rev-vdW-DF2 missed our pass mark (0.2 eV and 25%, with differences under 50% off and 85% right in sign). Trends between faces are barely tested. No measured case had a halogen, a precursor or a large ligand, or was on Mo or a compound.", "That check is of clean faces. Among spectators only two values were checked, water's binding among O on Ru and CO's barrier to burning among O on Rh (with 0.44 of a layer, against the measured 0.5), and the mean absolute error was 0.18 eV (20% of the mean size) in rev-vdW-DF2, 0.33 (37%) in r²SCAN+rVV10, 0.18 (21%) in optB88-vdW and 0.27 (30%) in RPBE. These are too few for a pass.", "A lower arrangement may exist. A fragment that is no step's reactant has seldom had such a start.", "Of 161 random states and tops on covered faces, a search twice as long from another seed found one lower by over 0.1 eV for 29 (18%), by 1.12 eV at most, and only a higher one for 25. It found one for 1 of the 2 that had none.", "In 14 random cases with no spin in the narrower cells, VASP's r²SCAN+rVV10 gave the saddles' heights over their two ends within 0.008 eV of this program's on average (1.0% of their mean size), and 0.04 eV at worst."], "search": "The learned potential PET-MAD relaxed 56 starts, and then 48 changes to the lowest. The starts brought the free molecule down onto the layer or into a hole in it, or took its poses from the clean face, so a lower form may lie behind a barrier. Some were set aside, as it broke up (5 starts). Another learned potential relaxed the lowest again. DFT relaxed 5 of the proposed structures.", "reaction": "SiHCl3(g) → SiHCl3*", "its_energy_eV": {"covered": {"rev-vdW-DF2": -0.67, "r²SCAN+rVV10": -0.74, "optB88-vdW": -0.74, "RPBE": 0.83, "range": "1.57 eV, 211% of their mean size (0.07 eV without RPBE)", "signs": "differ, but only by RPBE's"}, "clean": {"rev-vdW-DF2": -1.57, "r²SCAN+rVV10": -1.81, "optB88-vdW": -1.52, "RPBE": -0.62}}, "rise_from_the_clean_face_eV": {"rev-vdW-DF2": 0.9, "r²SCAN+rVV10": 1.08, "optB88-vdW": 0.78, "RPBE": 1.46, "range": "0.68 eV, 64% of their mean size (0.30 eV without RPBE)", "signs": "agree"}, "entrance": "PET-MAD pressed the molecule through the layer onto the slab and lifted it off in several ways, and DFT relaxed only the highest point of the lowest one or two, with the height of its centre held and springs that keep its bonds from stretching far, which can raise it. A point whose layer then moved by over 0.8 Å is passed over, so the easiest way in may be lower. It lay 5.1 Å from the slab, and at -0.23 eV against the free molecule in rev-vdW-DF2. So no clear barrier over the gas was seen, but the potential may hide one further in. The layer moved by up to 0.3 Å in that relaxation, so a point further in may lie higher.", "in_rev-vdW-DF2": {"bonded": "Cl to 1 Ni; Si to 1 Ni; H to 1 Ni", "bonded_on_the_clean_face": "Cl to 1 Ni; Si to 1 Ni; H to 1 Ni", "bonds_to_the_slab_Å": {"Cl1–Ni(s)": [2.3], "Si2–Ni(s)": [2.17], "H3–Ni(s)": [1.5]}, "own_bonds_Å": {"Cl1–Si2": 2.23, "Si2–H3": 1.86, "Si2–Cl4": 2.09, "Si2–Cl5": 2.1}, "bader_charge_e": -0.28, "bader_charges_e": {"Cl1": -0.66, "Si2": 2.07, "H3": -0.23, "Cl4": -0.73, "Cl5": -0.73}, "work_function_eV": {"the_layer_alone": 4.24, "with_it": 4.77}, "wavenumbers_cm-1": "48 64 76 114 126 162 176 204 261 349 405 478 496 667 1841", "to_the_nearest_spectators_Å": ["H3–H(l) 2.13", "Cl1–H(l) 2.70", "Cl1–H(l) 2.73"], "structure_Å": "Cl1 0.00 0.00 2.10; Si2 1.78 -1.35 1.95; H3 3.01 -2.52 1.18; Cl4 1.07 -2.77 3.31; Cl5 3.13 -0.25 3.11; Ni(s) -0.25 0.62 -0.10; Ni(s) 2.43 -1.88 -0.05; H(l) 5.04 -2.23 1.78; H(l) -0.18 2.67 1.75; H(l) -2.42 1.22 1.75"}, "doubts": ["Some of these results are doubtful; see the notes after them."], "notes_on_the_results": {"doubts": ["SiHCl3* has a pose 0.34 eV lower in rev-vdW-DF2 that counts as broken, though its Si–H distance is only 1.92 Å, so its energy depends on where a bond is taken to end.", "In rev-vdW-DF2 3 of 5 starts of SiHCl3* didn't stay as they were. The lowest of those became SiCl3* + H*, 0.34 eV below the given state, which may be short-lived.", "In rev-vdW-DF2 3 of 5 starts of SiHCl3* on the clean face didn't stay as they were. The lowest of those became SiCl3* + H*, 0.17 eV below the given state, which may be short-lived.", "On PET-MAD 28 of 112 starts of SiHCl3* on the clean face broke up, so it may split as it lands. Its state is only the lowest that stayed whole."]}, "run_times": ["a search for a fragment's layers with the learned potential PET-MAD (152 atoms): 7,235 s on 16 vCPUs (AMD EPYC).", "anneals by molecular dynamics, and relaxations with a learned potential, and not DFT (96 atoms): 108 s on one shared H100.", "relaxations with a learned potential, and not DFT, 2 runs (96 to 101 atoms): 2 s each on one shared H100.", "rev-vdW-DF2 relaxation of a slab in our DFT code, 10 runs (96 to 101 atoms): 107 to 589 s each on 16 vCPUs (AMD EPYC, Intel Xeon).", "rev-vdW-DF2 single point on a slab in our DFT code, with a search for lower electronic states, 6 runs (96 to 101 atoms): 31 to 954 s each on 16 vCPUs (AMD EPYC, Intel Xeon).", "a search for a fragment's poses with the learned potential PET-MAD (77 atoms): 508 s on 16 vCPUs (AMD EPYC).", "a search for a fragment's poses among spectators with the learned potential PET-MAD (101 atoms): 1,062 s on 16 vCPUs (Intel Xeon).", "r²SCAN+rVV10 single point on a slab in our DFT code, with a search for lower electronic states, 4 runs (96 to 101 atoms): 171 to 195 s each on 16 vCPUs (AMD EPYC).", "optB88-vdW single point on a slab in our DFT code, with a search for lower electronic states, 4 runs (96 to 101 atoms): 59 to 111 s each on 16 vCPUs (AMD EPYC, Intel Xeon).", "RPBE single point on a slab in our DFT code, with a search for lower electronic states, 4 runs (96 to 101 atoms): 33 to 63 s each on 16 vCPUs (AMD EPYC).", "rev-vdW-DF2 force constants of an adsorbate by finite differences in our DFT code (101 atoms): 403 s on 16 vCPUs (AMD EPYC).", "rev-vdW-DF2 relaxation with a molecule's height held in our DFT code, with the learned potential PET-MAD choosing the steps, 2 runs (101 atoms): 140 to 151 s each on 16 vCPUs (Intel Xeon)."]}